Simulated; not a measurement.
{"reaction": "Fe(CO)3 → Fe(CO)2 + CO", "what": "Loss of CO from tricarbonyliron as a neutral molecule, in the gas", "ligands": {"CO": "carbonyl"}, "about": "Each species is calculated as one uncharged molecule in vacuum, in its lowest form found, whatever its form in a real solid, liquid or vapour. Molecules are chosen to fill series, and some have never been made.", "series": ["Loss of CO from M(CO)3 as a neutral molecule, in the gas", "Loss of CO from Fe(CO)ₙ as a neutral molecule, in the gas"], "method": {"program": "The DFT code, in Gaussian basis sets, with all electrons and scalar relativity (X2C).", "structures": "Shapes, conformers and spins were searched with the learned potential OrbMol-v2. The lowest few of each spin were then relaxed in PBE0-D3(BJ), which also gave the harmonic vibrations. That used x2c-TZVPPall on C and H, and the energies' basis on other atoms.", "energies": "Single points on those structures, each with a search for lower electronic states, in x2c-TZVPPall (quadruple zeta from K on) with added diffuse functions, and with no counterpoise correction. Open shells are unrestricted, and so is a singlet where that lowers it. Each species has the spin that is lowest in ωB97M-V, which is the main method. ωB97M(2) is a double hybrid. Its second-order term can fail badly for a partly filled d shell, above all in the first row.", "CCSD(T)": "On restricted Hartree–Fock orbitals, in x2c-TZVPPall, plus MP2's change on going to x2c-QZVPPall with added diffuse functions. Hf to Hg instead have cc-pwCVTZ-PP and cc-pwCVQZ-PP, with core potentials. The valence is correlated, with any shells just under it, and the rest is frozen. It isn't extrapolated to a complete basis. Where CCSD(T)'s reference wasn't Hartree–Fock's lowest determinant, both runs of MP2 kept that reference, by maximum overlap. ", "thermal_terms": "An ideal gas at 1 bar, of rigid rotors with PBE0-D3(BJ)'s unscaled harmonic vibrations. The entropy of modes under about 100 cm⁻¹ is damped by Grimme's formula. Only one conformer counts, so entropies and free energies of floppy molecules are rough. All the methods share these terms, and the spin–orbit shift.", "charges_and_bond_orders": "Intrinsic charges and spin populations come from the DFT code's own form of intrinsic atomic orbitals, and bond orders are Wiberg–Mayer indices in similar orbitals.", "spin_orbit_coupling": "Only degenerate radicals' first-order lowering is counted, from their PBE0 orbitals, or for a free atom from the DFT code's built-in PBE atom."}, "check_against_measurements": "On 25 measured binding enthalpies of neutral ligands (mostly CO on transition metals, and amines and ethers on group 13), ωB97M-V is off by a mean of 13 kJ/mol (12%), and misses the marks that were set beforehand. Its changes between like molecules are 52% off, and 23 of the 27 clear ones have the right sign. The other methods' mean errors are PBE0-D3(BJ) 14% (a miss), r²SCAN-D4 17% (a miss), ωB97M(2) 27% (a miss), CCSD(T) 9.9% on 18. CCSD(T)'s leaves out 2 cases with a free Cu atom or opposed spins, withheld by a rule made after this check showed that such values can be far off.", "check_of_the_search": "Of 139 random reactions that were searched again, with 2.5 times the effort and other random starts, 0 of 263 species and 2 of 32 saddles came out over 4 kJ/mol lower. The largest fall in a barrier was 41 kJ/mol (13%). The reaction enthalpies moved by a mean of 0.1 kJ/mol (0.04%). That leaves out 1 whose repeat hadn't ended.", "doubts": ["Some of these results are doubtful; see the notes after them."], "products_less_reactants": {"enthalpy_at_298_K_kJ_per_mol": {"ωB97M-V": 117.1, "PBE0-D3(BJ)": 145.3, "r²SCAN-D4": 183.7, "ωB97M(2)": 187.5, "CCSD(T)": 121.8}, "agreement": "The 5 values agree on its sign. They span 70 kJ/mol, or 60% of ωB97M-V's.", "its_parts_kJ_per_mol": {"ωB97M-V electronic energy": 123.5, "spin–orbit shift": 0.0, "PBE0-D3(BJ) zero-point energy": -8.8, "heating to 298 K": 2.5}, "PBE0-D3(BJ)_entropy_at_298_K_J_per_mol_K": 141, "ωB97M-V_Gibbs_energy_at_1_bar_kJ_per_mol": {"298 K": 75, "500 K": 45, "700 K": 16}, "D3(BJ)_dispersion's_part_of_PBE0's_value_kJ_per_mol": 6.0}, "the_broken_bond_in_PBE0-D3(BJ)": {"ligand": "CO", "distances_Å": {"Fe–C": 1.838}, "bond_order": 0.8, "relaxed_force_constant_N_per_m": 224, "ligand's_intrinsic_charge_e": -0.15, "ligand's_Bader_charge_e": -0.24, "electronic_energy_to_part_the_unrelaxed_fragments_kJ_per_mol": 172, "their_relaxation_afterwards_kJ_per_mol": {"the rest": -20, "the ligand": -1}}, "ceilings_on_the_rate": {"method": "A rough ceiling, as no path was searched: the equilibrium constant, times the rate at which the two products would rejoin if every collision of hard spheres 5 Å across did so, and at most kT/h. A barrier to rejoining, a change of spin or the need to line up makes the real rate lower, perhaps by powers of ten. It's the forward rate alone, in the high-pressure limit, so a small molecule at a reactor's pressure can be far slower, and a surface far faster. The rates aren't checked against measurements, and an error of 10 kJ/mol changes one 8-fold at 300 °C. The methods share their entropies, whose error can be tenfold too, and isn't in the spread.", "200 °C": {"log10_of_the_rate_per_s": {"ωB97M-V": 4.5, "PBE0-D3(BJ)": 1.4, "r²SCAN-D4": -2.9, "ωB97M(2)": -3.3, "CCSD(T)": 4.0}, "spread_across_methods_in_powers_of_ten": 7.8, "in_ωB97M-V": {"set_by": "the products' parting", "ΔH_kJ_per_mol": 116, "log10_of_the_prefactor_of_exp(−ΔH/RT)_per_s": 17.3}}, "300 °C": {"log10_of_the_rate_per_s": {"ωB97M-V": 6.7, "PBE0-D3(BJ)": 4.2, "r²SCAN-D4": 0.7, "ωB97M(2)": 0.3, "CCSD(T)": 6.3}, "spread_across_methods_in_powers_of_ten": 6.4, "in_ωB97M-V": {"set_by": "the products' parting", "ΔH_kJ_per_mol": 115, "log10_of_the_prefactor_of_exp(−ΔH/RT)_per_s": 17.2}}, "400 °C": {"log10_of_the_rate_per_s": {"ωB97M-V": 8.3, "PBE0-D3(BJ)": 6.1, "r²SCAN-D4": 3.1, "ωB97M(2)": 2.8, "CCSD(T)": 7.9}, "spread_across_methods_in_powers_of_ten": 5.5, "in_ωB97M-V": {"set_by": "the products' parting", "ΔH_kJ_per_mol": 114, "log10_of_the_prefactor_of_exp(−ΔH/RT)_per_s": 17.2}}}, "species": [{"species": "Fe(CO)3", "name": "tricarbonyliron", "formula": "C3FeO3", "spin": "triplet", "⟨S²⟩_in_ωB97M-V": 2.057, "spins_tried": ["singlet", "triplet"], "electronic_energies_of_other_low_spins_over_this_one_kJ_per_mol": {"broken-symmetry singlet (a mixture of spins, with ⟨S²⟩ = 1.02 in ωB97M-V)": {"ωB97M-V": 37.9, "PBE0-D3(BJ)": 38.6, "r²SCAN-D4": 41.5, "ωB97M(2)": 28.7}}, "starts_relaxed": {"by the learned potential": 34, "by DFT, until clearly higher": 11}, "in_PBE0-D3(BJ)": {"bonds_to_the_centre": [{"ligand": "CO", "count": 2, "distances_Å": {"Fe–C": 1.838}, "bond_order": 0.8, "relaxed_force_constant_N_per_m": 224, "ligand's_intrinsic_charge_e": -0.15}, {"ligand": "CO", "count": 1, "distances_Å": {"Fe–C": 1.802}, "bond_order": 0.88, "relaxed_force_constant_N_per_m": 251, "ligand's_intrinsic_charge_e": -0.21}], "angles_degrees": {"C–Fe–C": [101, 158]}, "centre's_charge_e": {"intrinsic": 0.52, "Bader": 0.73}, "centre's_intrinsic_spin_population": 2.01, "dipole_moment_D": 1.21, "highest_filled_level_eV": -6.38, "orbital_gap_eV": 3.58, "zero_point_energy_kJ_per_mol": 61.9, "entropy_at_298_K_J_per_mol_K": 372, "strongest_harmonic_infrared_bands_[cm⁻¹,km/mol]": [[460, 81], [482, 7], [544, 107], [2068, 1134], [2078, 2393]], "atoms_Å": "Fe 0.000 0.000 0.000; C 0.002 -1.808 -0.332; O 0.034 -2.916 -0.591; C -0.336 1.573 0.890; O -0.515 2.577 1.395; C 0.867 0.613 -1.456; O 1.419 1.001 -2.378"}}, {"species": "Fe(CO)2", "name": "dicarbonyliron", "formula": "C2FeO2", "spin": "triplet", "⟨S²⟩_in_ωB97M-V": 2.169, "spins_tried": ["singlet", "triplet"], "electronic_energies_of_other_low_spins_over_this_one_kJ_per_mol": {"broken-symmetry singlet (a mixture of spins, with ⟨S²⟩ = 1.00 in ωB97M-V)": {"ωB97M-V": 47.8, "PBE0-D3(BJ)": 49.3, "r²SCAN-D4": 41.2, "ωB97M(2)": 33.6}}, "starts_relaxed": {"by the learned potential": 34, "by DFT, until clearly higher": 12}, "in_PBE0-D3(BJ)": {"bonds_to_the_centre": [{"ligand": "CO", "count": 2, "distances_Å": {"Fe–C": 1.809}, "bond_order": 0.95, "relaxed_force_constant_N_per_m": 253, "ligand's_intrinsic_charge_e": -0.2}], "angles_degrees": {"C–Fe–C": [159]}, "centre's_charge_e": {"intrinsic": 0.39, "Bader": 0.62}, "centre's_intrinsic_spin_population": 2.54, "dipole_moment_D": 1.43, "highest_filled_level_eV": -5.24, "orbital_gap_eV": 2.82, "zero_point_energy_kJ_per_mol": 39.7, "entropy_at_298_K_J_per_mol_K": 316, "strongest_harmonic_infrared_bands_[cm⁻¹,km/mol]": [[367, 39], [472, 20], [501, 146], [2019, 3557], [2137, 55]], "atoms_Å": "Fe 0.000 0.000 0.000; C -0.530 1.106 1.330; O -0.813 1.812 2.183; C 1.116 -0.917 -1.089; O 1.864 -1.476 -1.749"}}, {"species": "CO", "name": "carbon monoxide", "formula": "CO", "smiles": "[C-]#[O+]", "spin": "singlet"}], "notes_on_the_results": {"doubts": ["In ωB97M-V, Fe(CO)2 is a mixture of spins (⟨S²⟩ is 2.17, against 2.00 for a pure triplet), and its energy isn't corrected for that.", "CCSD(T) is unsure for Fe(CO)3, whose T1 diagnostic is 0.051.", "CCSD(T) is unsure for Fe(CO)2, whose T1 diagnostic is 0.048.", "The DFT code warned of Fe(CO)2 in CCSD(T) (reference not lowest), so that method's value is less sure."]}, "run_times": ["search over shapes, conformers and spins, with the learned potential OrbMol-v2, 3 runs (2 to 7 atoms): 11 to 56 s each on 4 vCPUs (AMD EPYC, Intel Xeon).", "PBE0-D3(BJ) relaxations and vibrations, in the DFT code, 3 runs (2 to 7 atoms): 6 to 2,592 s each on 4 vCPUs (AMD EPYC).", "single points in four functionals, with PBE0's charges and bond orders, in the DFT code, 5 runs (2 to 7 atoms): 9 to 203 s each on 4 vCPUs (AMD EPYC).", "CCSD(T) in a triple-zeta basis, and MP2 in a quadruple-zeta one, in the DFT code, in which at least one calculation stopped for want of memory (7 atoms): 785 s on 8 vCPUs (AMD EPYC).", "CCSD(T) in a triple-zeta basis, and MP2 in a quadruple-zeta one, in the DFT code (7 atoms): 1,019 s on 16 vCPUs (AMD EPYC).", "CCSD(T) in a triple-zeta basis, and MP2 in a quadruple-zeta one, in the DFT code, 2 runs (5 atoms): 546 to 1,565 s each on 8 vCPUs (AMD EPYC, Intel Xeon).", "CCSD(T) in a triple-zeta basis, and MP2 in a quadruple-zeta one, in the DFT code (2 atoms): 3 s on 4 vCPUs (AMD EPYC).", "PBE0-D3(BJ) single points of the two unrelaxed fragments, in the DFT code (5 atoms): 8 s on 4 vCPUs (AMD EPYC)."]}